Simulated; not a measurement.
{"formula": "La2CuAl2", "space_group": "C2/m", "property": "Bader charges", "method": {"name": "r²SCAN, with Bader's analysis of the density", "program": "our DFT code", "known_error": "In our tests on over 100 crystals, our DFT code's and VASP's mean charges of an element differed by 0.01 e in the median, and by about 0.3 e at most, in perchlorates, where our DFT code's match a calculation with all the electrons."}, "notes": ["Sites are numbered by element in the order of the structure's list, and are given only where an element's atoms differ by 0.05 e or more.", "A Bader charge is not an oxidation state: in a salt it's usually smaller, and in an alloy it also counts how the atoms share the space.", "Our own script averages the atoms' charges, and gives any maximum of the density on a bond between two like atoms of a non-metal or metalloid to those atoms.", "Electrons between the atoms, as in an electride, count as an atom's unless the density has a maximum there."], "values": {"mean_charges_e": {"La": 1.09, "Cu": -1.39, "Al": -0.4}, "charges_of_unlike_sites_e": {"La1": 0.99, "La2": 1.19, "Al1": -0.04, "Al2": -0.75}, "mean_basin_volumes_Å3": {"La": 25.4, "Cu": 22.9, "Al": 22.7}}, "structure": {"cell": {"a": 10.675, "b": 4.7, "c": 10.303, "beta": 112.85}, "sites": [["La", "4i", 0.0826, 0, 0.3792], ["La", "4i", 0.3294, 0, 0.8159], ["Cu", "4i", 0.3595, 0, 0.137], ["Al", "4i", 0.1033, 0, 0.9539], ["Al", "4i", 0.3848, 0, 0.3876]], "relaxed_in": "r²SCAN", "starting_structure": "a calculated one from the Alexandria database"}, "ground_state": {"method": "r²SCAN", "program": "our DFT code", "energy_above_hull_meV_per_atom": 49, "magnetic_order": "none"}, "run_times": {"this_property": ["Our DFT code, r²SCAN single point with Bader charges (10 atoms, 450 k-points): 22 s on 16 vCPUs (AMD EPYC)."]}}